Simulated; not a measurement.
{"formula": "Ag2AuZn4", "space_group": "Cmmm", "property": "Bader charges", "method": {"name": "r²SCAN, with Bader's analysis of the density", "program": "our DFT code", "known_error": "In our tests on over 100 crystals, our DFT code's and VASP's mean charges of an element differed by 0.01 e in the median, and by about 0.3 e at most, in perchlorates, where our DFT code's match a calculation with all the electrons."}, "notes": ["Sites are numbered by element in the order of the structure's list, and are given only where an element's atoms differ by 0.05 e or more.", "A Bader charge is not an oxidation state: in a salt it's usually smaller, and in an alloy it also counts how the atoms share the space.", "Our own script averages the atoms' charges, and gives any maximum of the density on a bond between two like atoms of a non-metal or metalloid to those atoms.", "Electrons between the atoms, as in an electride, count as an atom's unless the density has a maximum there.", "The values leave out spin–orbit coupling."], "values": {"mean_charges_e": {"Ag": -0.3, "Au": -0.85, "Zn": 0.36}, "charges_of_unlike_sites_e": {"Zn1": 0.4, "Zn2": 0.33}, "mean_basin_volumes_Å3": {"Ag": 17.9, "Au": 22.1, "Zn": 14.6}}, "structure": {"cell": {"a": 6.203, "b": 8.634, "c": 4.34}, "sites": [["Ag", "4i", 0, 0.2681, 0], ["Au", "2c", 0.5, 0, 0.5], ["Zn", "4f", 0.25, 0.25, 0.5], ["Zn", "4g", 0.2091, 0, 0]], "relaxed_in": "r²SCAN", "starting_structure": "a calculated one from the Alexandria database"}, "ground_state": {"method": "r²SCAN", "program": "our DFT code", "energy_above_hull_meV_per_atom": 60, "magnetic_order": "none"}, "run_times": {"this_property": ["Our DFT code, r²SCAN single point with Bader charges (7 atoms, 720 k-points): 22 s on 4 vCPUs (AMD EPYC)."]}}